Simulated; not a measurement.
{"formula": "ZnIn4Ga3", "space_group": "C2/m", "property": "plasma frequency and Fermi velocity", "method": {"name": "r²SCAN", "program": "The DFT code and BoltzTraP2 26.3.1", "known_error": "In our tests on 28 metals, its plasma frequencies missed the measured ones by 13% in the median and were mostly too high, most of all in the magnets Fe and FeSn, at 1.7 and 2.6 times the measured."}, "notes": ["BoltzTraP2 interpolated the bands from 6532 irreducible k-points. The sums over the Fermi surface are at 300 K, without spin–orbit coupling. The plasma frequency is Drude's, unscreened. All electrons are taken to have one mean free path λ, which isn't calculated. Correlations that make electrons heavier are left out."], "values": {"plasma_frequency_eV": 7.67, "rms_fermi_velocity_1e5_m_per_s": 11.4, "resistivity_times_mean_free_path_1e-16_ohm_m2": 10.0, "lowest_plasma_frequency_eV": 6.58, "highest_plasma_frequency_eV": 8.3, "resistivity_times_mean_free_path_along_best_axis_1e-16_ohm_m2": 8.83, "resistivity_times_mean_free_path_along_worst_axis_1e-16_ohm_m2": 12.4}, "structure": {"cell": {"a": 21.351, "b": 4.092, "c": 4.103, "beta": 100.03}, "sites": [["Zn", "2a", 0, 0, 0], ["In", "4i", 0.2218, 0, 0.7242], ["In", "4i", 0.3778, 0, 0.8804], ["Ga", "2d", 0, 0.5, 0.5], ["Ga", "4i", 0.087, 0, 0.5852]], "relaxed_in": "r²SCAN", "starting_structure": "a calculated one from the Alexandria database"}, "ground_state": {"method": "r²SCAN", "program": "dft", "energy_above_hull_meV_per_atom": 68, "magnetic_order": "none"}, "notes_on_the_results": {"notes": ["The plasma frequency is 8.30 eV along b, 8.02 along c and 6.58 normal to the bc plane, with a root mean square of 7.67. On their own k-mesh, these sums have 0.38 states per eV and atom at the Fermi level.", "The resistivity times λ is 8.83 × 10⁻¹⁶ Ω m² along b, 9.48 at 3° from c and 12.4 at 3° from the normal to the bc plane, with a harmonic mean of 10.0."]}, "run_times": {"this_property": ["r²SCAN single point with band energies, 11 runs (8 atoms, 240 k-points): from 8 s (bands at 138 k-points) to 40 s (bands at 2,177 k-points) on 16 vCPUs (AMD EPYC), summing to 4.1 min.", "BoltzTraP2, band interpolation and Boltzmann transport, 4 runs (8 atoms, 8 bands): from 12 s (138 irreducible k-points) to 41 s (2,378 irreducible k-points) on 4 vCPUs (AMD EPYC), summing to 84 s.", "BoltzTraP2, band interpolation and Boltzmann transport (8 atoms, 8 bands, 6,532 irreducible k-points): 2.0 min on 32 vCPUs (AMD EPYC).", "Together these used 2.3 vCPU-hours."]}}